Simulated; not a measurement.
{"formula": "Sr4HgF10", "space_group": "I4/m", "property": "effective masses", "method": {"name": "r²SCAN without spin–orbit coupling or phonons, as the bare bands' conductivity masses, averaged over each edge's carriers at 300 K", "program": "The DFT code and BoltzTraP2 26.3.1", "known_error": "We have no test on bands as narrow as its holes', whose masses depend strongly on the functional, and whose real carriers often hop as small polarons, while in our tests the electrons' masses of 12 semiconductors were 8% off HSE06's."}, "notes": ["A carrier's mass is the harmonic mean over directions.", "The distance to the next band is the least at one k-point, among the states within 0.1 eV of the edge.", "Spin–orbit coupling on its heavy atoms can change the masses markedly.", "Coordinates of k are in the reciprocal axes of the conventional cell.", "The remaining notes are on the crystal's structure and ground state.", "The gap of a halide in r²SCAN is typically 25 to 35% too narrow, by our tests.", "With spin–orbit coupling a gap in r²SCAN is usually too narrow, so it needn't be nearer the real one than the gap without."], "values": {"electron_mass_mₑ": 1.1, "electron_masses_by_direction_mₑ": {"in the ab plane": 1.2, "along c": 0.9}, "electron_density_of_states_mass_mₑ": 1.0, "effective_density_of_conduction_states_at_300_K_per_cm3": 2.6e+19, "conduction_bottom_at": "Γ", "distance_to_the_next_conduction_band_eV": 4.03, "hole_mass_mₑ": 6.0, "hole_masses_by_direction_mₑ": {"in the ab plane": 14, "along c": 2.8}, "hole_density_of_states_mass_mₑ": 10, "effective_density_of_valence_states_at_300_K_per_cm3": 7.9e+20, "valence_top_at": "zone-boundary point k = (1, 0, 0)", "distance_to_the_next_valence_band_eV": 0.0}, "structure": {"cell": {"a": 9.079, "c": 5.745}, "sites": [["Sr", "8h", 0.2015, 0.3998, 0], ["Hg", "2a", 0, 0, 0], ["F", "4d", 0, 0.5, 0.25], ["F", "16i", 0.0987, 0.1964, 0.245]], "relaxed_in": "r²SCAN", "starting_structure": "a calculated one from the Alexandria database"}, "ground_state": {"method": "r²SCAN", "program": "dft", "energy_above_hull_meV_per_atom": 6, "magnetic_order": "none"}, "notes_on_the_results": {"notes": ["Two bands meet at the valence top, to within 5 meV."]}, "run_times": {"this_property": ["r²SCAN single point with band energies, 2 runs (15 atoms, 45 k-points): 14 s (bands at 42 k-points) and 25 s (bands at 52 k-points) on 4 vCPUs (Intel Xeon).", "r²SCAN single point with band energies, 3 runs (15 atoms, 45 k-points): from 10 s (bands at 238 k-points) to 16 s (bands at 320 k-points) on 16 vCPUs (Intel Xeon), summing to 41 s.", "BoltzTraP2, band interpolation and Boltzmann transport (15 atoms, 4 bands, 292 irreducible k-points): 4 s on 4 vCPUs (Intel Xeon).", "Together these used 14 vCPU-minutes."]}}